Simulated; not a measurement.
{"material": "amorphous Al₇₁Mg₂₉ oxide", "family": "silicate glasses and oxynitrides", "design": {"base": "Al", "second": "Mg", "second_percent": 29, "third": null, "third_percent": 0, "fourth": null, "fourth_percent": 0, "nitrogen": 0}, "nominal_atomic_percent": {"Al": 30.15, "Mg": 12.31, "O": 57.54}, "method": "One cell of this glass, which learned potentials quenched from the melt and DFT then relaxed. One cell's values scatter about the glass's. Springs kept the hot anions from pairing. So fast a quench leaves more disorder than a real glass has, and the composition may really crystallise or unmix. VASP then calculated the cells in r²SCAN+rVV10 at one k-point, without spin. A cell counts as relaxed if no force is over 0.15 eV/Å. A learned potential proposes how the ions follow a strain or a field, and directions in which it slides are pinned. That can leave one cell's modulus a fifth too high. The moduli are Voigt's averages, an upper bound. Neighbours are counted within 1.32 times the cation's usual distance to its three nearest anions, and their means are over the cations. The mean bond length averages each kind of bond's median. The formation energy is from the elements' crystals and molecules, whose runs had their own cutoff and k-meshes, with no correction. The electrons' responses are plain r²SCAN's. The spectrum is of independent electrons on a finer mesh, with the empty bands raised by HSE06's shift. Tauc's line is fitted where α is 30,000 to 200,000 per cm, and no gap is given where it ends well below the cells' lowest transitions. The index is at 633 nm, from ε∞ in a finite field, with that spectrum's dispersion.", "check_against_measurements": {"summary": "Against measurements on dense films and bulk glasses of oxides and oxynitrides, this method's mean error, and its root-mean-square error in a change, were: density 1% low and 5% (45 cases); Young's modulus 18% low and 21% (29 cases); index 1% high and 3% (34 cases); dielectric constant κ 3% low and 37% (76 cases); Tauc gap 13% low and 23% (31 cases, and 1 with no value). Over amorphous materials of all sorts, they were 1% high and 2% for 50 bond lengths, and 1% high and 13% for 53 coordination numbers. No formation energy or thermal conductivity was compared.", "properties": {"density": {"bar": "met", "least_change_taken_as_resolved": "12%"}, "Young's modulus": {"bar": "missed, with an error in a change of 21% (23% among films), against a bar of 11% and 64% for predicting no change", "least_change_taken_as_resolved": "26%"}, "refractive index": {"bar": "missed, with an error in a change of 4.1% among films, against a bar of 3.5% and 19% for predicting no change", "least_change_taken_as_resolved": "7%"}, "dielectric constant κ": {"bar": "missed, with an error in a change of 37% (45% among films), against a bar of 15% and 90% for predicting no change", "least_change_taken_as_resolved": "45%"}, "Tauc gap": {"bar": "missed, with an error in a change of 23%, against a bar of 9% and 39% for predicting no change", "least_change_taken_as_resolved": "26%"}, "mean bond length": {"bar": "missed, with an error in a change of 2.7% among films, against a bar of 2% and 22% for predicting no change", "least_change_taken_as_resolved": "4%"}, "mean coordination number": {"bar": "missed, with an error in a change of 13% (15% among films), against a bar of 10% and 69% for predicting no change", "least_change_taken_as_resolved": "17%"}}}, "atoms_in_the_cell": {"Al": 30, "Mg": 13, "O": 58}, "density_g_per_cm3": 3.032, "youngs_modulus_gpa": 147.841, "mean_coordination": 4.512, "mean_bond_length_angstrom": 1.869, "formation_energy_ev_per_atom": -3.139, "static_dielectric_constant": 8.346, "refractive_index": 1.663, "tauc_gap_ev": 5.154, "bulk_modulus_gpa": 109.64, "shear_modulus_gpa": 57.965, "electronic_dielectric_constant": 2.721, "hse06_gap_between_levels_at_gamma_ev": 5.02, "failures": [], "structure_from_the_learned_potential": {"cubic_cell_side_angstrom": 10.409, "positions_angstrom": {"Al": [[0.945, 9.074, 2.041], [3.365, 3.268, 9.65], [10.162, 7.192, 0.123], [0.741, 1.685, 3.29], [5.886, 3.654, 8.11], [2.095, 5.679, 0.857], [1.283, 0.188, 7.655], [3.312, 1.152, 5.456], [8.36, 0.134, 7.13], [5.239, 8.584, 9.94], [5.012, 6.851, 4.954], [4.066, 5.924, 9.159], [6.058, 0.332, 2.067], [7.375, 4.76, 2.446], [1.879, 3.204, 7.446], [9.275, 7.252, 3.131], [0.656, 2.887, 0.355], [9.378, 5.977, 7.336], [3.227, 1.883, 2.255], [6.289, 7.728, 2.289], [7.833, 2.508, 0.133], [0.048, 4.675, 2.869], [6.817, 7.869, 6.896], [2.886, 0.194, 10.293], [2.062, 6.968, 3.795], [3.789, 3.724, 4.602], [1.337, 7.513, 8.342], [3.423, 8.444, 6.561], [7.304, 4.936, 5.377], [8.328, 8.348, 9.018]], "Mg": [[3.654, 9.162, 2.682], [0.412, 4.491, 5.459], [7.434, 5.493, 9.865], [6.642, 2.255, 5.044], [0.53, 9.362, 5.23], [2.62, 5.745, 6.675], [5.781, 9.654, 4.941], [5.537, 1.228, 9.581], [4.377, 5.194, 2.243], [8.594, 3.318, 7.559], [8.732, 9.873, 3.361], [9.923, 0.14, 10.166], [9.923, 1.8, 5.661]], "O": [[0.006, 3.212, 3.847], [3.572, 1.816, 0.404], [4.631, 2.289, 5.245], [4.398, 0.568, 2.573], [1.405, 1.942, 1.689], [0.753, 4.495, 1.259], [0.813, 5.78, 4.003], [9.536, 2.115, 0.058], [8.428, 7.139, 10.36], [6.164, 5.988, 2.075], [3.882, 9.938, 5.609], [6.896, 0.388, 3.634], [6.717, 1.298, 0.78], [5.699, 5.227, 8.873], [7.887, 8.177, 2.642], [3.131, 7.183, 8.0], [5.797, 9.085, 1.223], [8.921, 5.541, 2.801], [3.108, 4.556, 8.154], [3.057, 7.113, 5.279], [7.159, 2.647, 8.915], [1.628, 2.991, 9.308], [1.307, 6.515, 9.951], [10.151, 0.135, 6.812], [5.136, 8.113, 3.637], [6.766, 6.594, 5.427], [0.709, 6.284, 7.168], [6.511, 8.233, 8.757], [8.976, 5.03, 5.895], [3.647, 3.477, 2.843], [10.334, 8.391, 9.217], [0.174, 3.15, 6.92], [4.596, 2.577, 8.58], [8.857, 4.947, 8.634], [4.369, 7.174, 10.347], [2.291, 1.465, 6.911], [1.39, 0.301, 9.369], [8.48, 7.469, 7.454], [2.414, 9.51, 1.171], [7.116, 3.885, 3.935], [0.18, 7.436, 1.816], [2.354, 1.442, 3.977], [4.621, 5.242, 4.424], [10.191, 0.568, 4.191], [3.502, 4.747, 0.266], [2.813, 6.412, 2.297], [6.592, 3.849, 6.545], [7.594, 4.047, 0.892], [9.982, 10.05, 1.665], [1.829, 8.733, 3.582], [8.112, 1.707, 6.341], [2.388, 4.005, 5.733], [4.352, 10.037, 9.456], [5.101, 7.916, 6.428], [7.206, 9.52, 6.291], [1.753, 8.982, 7.053], [9.668, 8.283, 4.419], [8.399, 10.148, 8.875]]}}, "structure_relaxed_by_dft": {"cubic_cell_side_angstrom": 10.399, "positions_angstrom": {"Al": [[0.946, 9.061, 2.04], [3.37, 3.258, 9.645], [10.148, 7.162, 0.114], [0.735, 1.665, 3.28], [5.872, 3.645, 8.09], [2.1, 5.679, 0.864], [1.278, 0.187, 7.657], [3.308, 1.15, 5.447], [8.348, 0.144, 7.128], [5.228, 8.571, 9.931], [5.011, 6.857, 4.948], [4.062, 5.916, 9.156], [6.057, 0.338, 2.059], [7.373, 4.76, 2.432], [1.88, 3.197, 7.442], [9.258, 7.247, 3.113], [0.66, 2.886, 0.354], [9.369, 5.976, 7.323], [3.227, 1.88, 2.258], [6.279, 7.728, 2.273], [7.822, 2.506, 0.119], [0.05, 4.661, 2.869], [6.812, 7.866, 6.884], [2.883, 0.192, 10.287], [2.058, 6.958, 3.801], [3.795, 3.727, 4.603], [1.34, 7.506, 8.335], [3.423, 8.437, 6.56], [7.29, 4.938, 5.357], [8.316, 8.342, 9.015]], "Mg": [[3.637, 9.169, 2.71], [0.412, 4.49, 5.463], [7.421, 5.492, 9.85], [6.637, 2.252, 5.021], [0.527, 9.349, 5.236], [2.629, 5.739, 6.671], [5.779, 9.657, 4.931], [5.536, 1.211, 9.549], [4.376, 5.188, 2.238], [8.581, 3.33, 7.536], [8.723, 9.864, 3.374], [9.908, 0.144, 10.171], [9.914, 1.803, 5.655]], "O": [[0.001, 3.195, 3.844], [3.576, 1.81, 0.409], [4.628, 2.286, 5.241], [4.401, 0.568, 2.575], [1.408, 1.943, 1.684], [0.754, 4.493, 1.255], [0.822, 5.757, 4.002], [9.526, 2.119, 0.061], [8.411, 7.131, 10.358], [6.159, 5.988, 2.074], [3.881, 9.926, 5.603], [6.894, 0.4, 3.628], [6.702, 1.302, 0.767], [5.691, 5.212, 8.866], [7.868, 8.181, 2.655], [3.133, 7.177, 7.998], [5.802, 9.089, 1.209], [8.919, 5.536, 2.789], [3.108, 4.554, 8.152], [3.052, 7.115, 5.279], [7.153, 2.642, 8.891], [1.633, 2.98, 9.299], [1.313, 6.502, 9.939], [10.137, 0.139, 6.818], [5.13, 8.116, 3.627], [6.77, 6.601, 5.412], [0.712, 6.274, 7.156], [6.5, 8.225, 8.747], [8.961, 5.014, 5.891], [3.661, 3.471, 2.845], [10.315, 8.366, 9.202], [0.171, 3.147, 6.921], [4.586, 2.562, 8.563], [8.84, 4.949, 8.62], [4.366, 7.158, 10.352], [2.282, 1.456, 6.898], [1.382, 0.291, 9.371], [8.47, 7.466, 7.448], [2.419, 9.502, 1.181], [7.112, 3.882, 3.919], [0.174, 7.433, 1.804], [2.352, 1.429, 3.968], [4.623, 5.246, 4.436], [10.184, 0.558, 4.205], [3.499, 4.738, 0.273], [2.814, 6.409, 2.304], [6.579, 3.857, 6.529], [7.574, 4.044, 0.879], [9.98, 10.057, 1.682], [1.823, 8.721, 3.583], [8.099, 1.714, 6.33], [2.391, 3.997, 5.732], [4.337, 10.018, 9.438], [5.097, 7.904, 6.425], [7.196, 9.52, 6.283], [1.751, 8.973, 7.049], [9.675, 8.258, 4.412], [8.385, 10.145, 8.873]]}}, "run_times": ["melt and quench on the learned potential PET-MAD-S 1.6 (with VASP's single points, to correct its pressure), 6 runs (99 to 101 atoms): 4,932 to 6,639 s each on 4 vCPUs (AMD EPYC, Intel Xeon).", "r²SCAN+rVV10 relaxation in VASP, 6 runs (99 to 101 atoms): 154 to 302 s each on 16 vCPUs (AMD EPYC, Intel Xeon).", "r²SCAN response to a field in VASP, 4 runs (99 to 101 atoms): 355 to 683 s each on 16 vCPUs (AMD EPYC, Intel Xeon).", "r²SCAN+rVV10 force constants in VASP, 4 runs (99 to 101 atoms): 404 to 866 s each on 16 vCPUs (AMD EPYC).", "r²SCAN+rVV10 elastic constants in VASP, 6 runs (99 to 101 atoms): 502 to 1,217 s each on 16 vCPUs (AMD EPYC).", "HSE06 levels in VASP, 4 runs (99 to 101 atoms): 83 to 135 s each on 16 vCPUs (AMD EPYC, Intel Xeon).", "r²SCAN optical spectrum in VASP, 4 runs (99 to 101 atoms): 319 to 398 s each on 16 vCPUs (AMD EPYC)."]}